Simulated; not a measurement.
{"material": "amorphous Si₀.₉Ga₀.₁O₁.₄₂N₀.₃₅ on 4H-SiC", "family": "amorphous insulators on GaN and silicon carbide", "design": {"channel": "4H-SiC", "host": "Si", "guest": "Ga", "share": 0.1, "nitrogen": 0.2}, "what": "one periodic stack of amorphous Si₀.₉Ga₀.₁O₁.₄₂N₀.₃₅ and 4H-SiC(0001), with two interfaces", "formula": "Ga4C120H24N16O66Si156", "method": "Quenched from the melt with the learned potential PET-MAD, and partly relaxed in r²SCAN with the channel's inner planes held. The barriers use this stack's line-up, HSE06 edges for the channel, and dielectric-dependent PBE0 edges for the vibrating glass. The channel is two mirrored halves, whose backs are capped with hydrogen and face each other across a gap.", "check_against_measurements": {"summary": "Barriers for holes were compared with 18 photoemission values from three groups, mostly of simple oxides on GaN. A change of insulator within one group's values was 0.63 eV off, against 1.03 eV for predicting no change, but among the metal oxides alone it was hardly better than predicting no change. Barriers for electrons failed the same check (1.6 eV off, no better than no change), and oxynitrides, the interface's own dipole and the other properties are unchecked.", "properties": {"barrier for holes": {"bar": "missed, with an error in a change of 0.63 eV, where 0.5 was allowed and predicting no change gives 1.03", "least_change_taken_as_resolved": "0.65 eV"}}, "failed": {"barrier for electrons": "an error in a change of 1.63 eV, against a bar of 0.50 and 1.60 for predicting no change"}}, "known_limit": "Against 12 measured cases on GaN and SiC, ten of this method's conduction edges were within about 0.8 eV, as often high as low. MgO's was about 3 eV too low, and that of an oxide of Al and Ti 1.5 eV too high. So a change in the barrier for electrons between insulators was no better than predicting none.", "caveats": ["By our own rule, a cell is partly crystallised if its cations' strongest Bragg peak is over half a perfect crystal's. Glassy ones have 0.15 to 0.4 of it, and some lie between.", "The hybrid's gaps of these glasses can miss those of real films by about 2 eV either way. Silica's is 9.9 eV against a measured 8.9 (Afanas'ev and Stesmans, 2000), and MgO's barriers on GaN are 2.3 eV for holes and 0.1 for electrons, against a measured 1.2 and 2.8 (Supardan and colleagues, 2019)."], "against_photoemission": "This very pair wasn't compared. In the check's SiO₂ on 4H-SiC, the insulator's conduction edge over the channel's valence edge is 0.13 eV above one group's measured value, and the barrier for holes is 0.88 eV above one group's measured value. Nitrogen moves the valence edge, and this design may miss by another amount.", "quench_ps": 13.8, "partly_crystallised": false, "strongest_bragg_peak_of_the_cations": 0.285, "barriers_ev": {"electrons": 1.83, "holes": 2.412}, "r2scan_gap_at_one_k_point_ev": 2.322, "largest_force_left_ev_angstrom": 0.155, "structure_from_learned_potential": {"lattice_angstrom": [[9.228, 5.328, 0.0], [-9.228, 5.328, 0.0], [0.0, 0.0, 45.924]], "sites_fractional": [["Si", 0.0056, 0.5148, 0.5941], ["Si", 0.1712, 0.8457, 0.5967], ["Si", 0.0011, 0.004, 0.5968], ["Si", 0.1567, 0.3368, 0.5977], ["Si", 0.3395, 0.6727, 0.5974], ["Si", 0.3304, 0.17, 0.5982], ["Si", 0.4996, 0.5041, 0.5976], ["Si", 0.6669, 0.8341, 0.5956], ["Si", 0.5018, 0.0031, 0.5949], ["Si", 0.6725, 0.3423, 0.5957], ["Si", 0.8378, 0.6721, 0.5966], ["Si", 0.8284, 0.1662, 0.5968], ["C", 0.1766, 0.679, 0.5827], ["C", 0.3361, 0.0079, 0.5832], ["C", 0.1659, 0.1731, 0.5837], ["C", 0.3303, 0.5008, 0.5842], ["C", 0.5022, 0.8362, 0.582], ["C", 0.4994, 0.3364, 0.585], ["C", 0.6682, 0.6675, 0.5832], ["C", 0.8338, 0.0021, 0.5834], ["C", 0.6671, 0.1715, 0.5826], ["C", 0.8359, 0.5072, 0.5815], ["C", 0.0016, 0.8386, 0.5824], ["C", 0.9944, 0.338, 0.5831], ["Si", 0.1693, 0.6695, 0.5417], ["Si", 0.3332, 0.0011, 0.5419], ["Si", 0.1667, 0.168, 0.5423], ["Si", 0.3324, 0.4997, 0.5424], ["Si", 0.4998, 0.8332, 0.5415], ["Si", 0.4992, 0.3336, 0.5425], ["Si", 0.6671, 0.6665, 0.5419], ["Si", 0.8335, 0.0001, 0.542], ["Si", 0.6672, 0.1677, 0.5416], ["Si", 0.8337, 0.5013, 0.5412], ["Si", 0.0, 0.834, 0.5417], ["Si", 0.9987, 0.3338, 0.5419], ["C", 0.1667, 0.5, 0.5283], ["C", 0.3333, 0.8333, 0.5283], ["C", 0.1667, 1.0, 0.5283], ["C", 0.3333, 0.3333, 0.5283], ["C", 0.5, 0.6667, 0.5283], ["C", 0.5, 0.1667, 0.5283], ["C", 0.6667, 0.5, 0.5283], ["C", 0.8333, 0.8333, 0.5283], ["C", 0.6667, 1.0, 0.5283], ["C", 0.8333, 0.3333, 0.5283], ["C", 0.0, 0.6667, 0.5283], ["C", 0.0, 0.1667, 0.5283], ["Si", 0.1667, 0.5, 0.4871], ["Si", 0.3333, 0.8333, 0.4871], ["Si", 0.1667, 1.0, 0.4871], ["Si", 0.3333, 0.3333, 0.4871], ["Si", 0.5, 0.6667, 0.4871], ["Si", 0.5, 0.1667, 0.4871], ["Si", 0.6667, 0.5, 0.4871], ["Si", 0.8333, 0.8333, 0.4871], ["Si", 0.6667, 1.0, 0.4871], ["Si", 0.8333, 0.3333, 0.4871], ["Si", 0.0, 0.6667, 0.4871], ["Si", 0.0, 0.1667, 0.4871], ["C", 0.1667, 0.6667, 0.4733], ["C", 0.3333, 0.0, 0.4733], ["C", 0.1667, 0.1667, 0.4733], ["C", 0.3333, 0.5, 0.4733], ["C", 0.5, 0.8333, 0.4733], ["C", 0.5, 0.3333, 0.4733], ["C", 0.6667, 0.6667, 0.4733], ["C", 0.8333, 0.0, 0.4733], ["C", 0.6667, 0.1667, 0.4733], ["C", 0.8333, 0.5, 0.4733], ["C", 0.0, 0.8333, 0.4733], ["C", 0.0, 0.3333, 0.4733], ["Si", 0.1667, 0.6667, 0.4322], ["Si", 0.3333, 0.0, 0.4322], ["Si", 0.1667, 0.1667, 0.4322], ["Si", 0.3333, 0.5, 0.4322], ["Si", 0.5, 0.8333, 0.4322], ["Si", 0.5, 0.3333, 0.4322], ["Si", 0.6667, 0.6667, 0.4322], ["Si", 0.8333, 0.0, 0.4322], ["Si", 0.6667, 0.1667, 0.4322], ["Si", 0.8333, 0.5, 0.4322], ["Si", 0.0, 0.8333, 0.4322], ["Si", 0.0, 0.3333, 0.4322], ["C", 1.0, 0.5, 0.4187], ["C", 0.1667, 0.8333, 0.4187], ["C", 0.0, 0.0, 0.4187], ["C", 0.1667, 0.3333, 0.4187], ["C", 0.3333, 0.6667, 0.4187], ["C", 0.3333, 0.1667, 0.4187], ["C", 0.5, 0.5, 0.4187], ["C", 0.6667, 0.8333, 0.4187], ["C", 0.5, 1.0, 0.4187], ["C", 0.6667, 0.3333, 0.4187], ["C", 0.8333, 0.6667, 0.4187], ["C", 0.8333, 0.1667, 0.4187], ["Si", 1.0, 0.5, 0.3774], ["Si", 0.1667, 0.8333, 0.3774], ["Si", 0.0, 0.0, 0.3774], ["Si", 0.1667, 0.3333, 0.3774], ["Si", 0.3333, 0.6667, 0.3774], ["Si", 0.3333, 0.1667, 0.3774], ["Si", 0.5, 0.5, 0.3774], ["Si", 0.6667, 0.8333, 0.3774], ["Si", 0.5, 1.0, 0.3774], ["Si", 0.6667, 0.3333, 0.3774], ["Si", 0.8333, 0.6667, 0.3774], ["Si", 0.8333, 0.1667, 0.3774], ["C", 0.1667, 0.6667, 0.3637], ["C", 0.3333, 0.0, 0.3637], ["C", 0.1667, 0.1667, 0.3637], ["C", 0.3333, 0.5, 0.3637], ["C", 0.5, 0.8333, 0.3637], ["C", 0.5, 0.3333, 0.3637], ["C", 0.6667, 0.6667, 0.3637], ["C", 0.8333, 0.0, 0.3637], ["C", 0.6667, 0.1667, 0.3637], ["C", 0.8333, 0.5, 0.3637], ["C", 0.0, 0.8333, 0.3637], ["C", 0.0, 0.3333, 0.3637], ["H", 0.1667, 0.6667, 0.3404], ["H", 0.3333, 0.0, 0.3404], ["H", 0.1667, 0.1667, 0.3404], ["H", 0.3333, 0.5, 0.3404], ["H", 0.5, 0.8333, 0.3404], ["H", 0.5, 0.3333, 0.3404], ["H", 0.6667, 0.6667, 0.3404], ["H", 0.8333, 0.0, 0.3404], ["H", 0.6667, 0.1667, 0.3404], ["H", 0.8333, 0.5, 0.3404], ["H", 0.0, 0.8333, 0.3404], ["H", 0.0, 0.3333, 0.3404], ["Si", 0.9961, 0.5042, 0.9977], ["Si", 0.1658, 0.8315, 0.0007], ["Si", 0.0027, 0.0034, 0.0001], ["Si", 0.1691, 0.3325, 0.9999], ["Si", 0.3335, 0.6663, 0.0015], ["Si", 0.331, 0.1646, 0.0004], ["Si", 0.504, 0.5069, 0.9991], ["Si", 0.6709, 0.8405, 0.9993], ["Si", 0.4944, 0.0011, 0.0001], ["Si", 0.6703, 0.3323, 0.9994], ["Si", 0.8279, 0.6682, 0.0006], ["Si", 0.832, 0.1614, 0.9995], ["C", 0.1643, 0.6641, 0.0136], ["C", 0.3304, 0.9994, 0.015], ["C", 0.1674, 0.1678, 0.0149], ["C", 0.3343, 0.4997, 0.0135], ["C", 0.5009, 0.8364, 0.0129], ["C", 0.5017, 0.3352, 0.0116], ["C", 0.6649, 0.6715, 0.0146], ["C", 0.8359, 0.0008, 0.0143], ["C", 0.6658, 0.1645, 0.0133], ["C", 0.8317, 0.5015, 0.0136], ["C", 0.9988, 0.8335, 0.0131], ["C", 0.999, 0.3352, 0.0111], ["Si", 0.1655, 0.6657, 0.0548], ["Si", 0.3327, 0.9999, 0.0553], ["Si", 0.1668, 0.1667, 0.0552], ["Si", 0.3337, 0.4996, 0.0548], ["Si", 0.5006, 0.8342, 0.0546], ["Si", 0.5005, 0.334, 0.0541], ["Si", 0.6662, 0.6677, 0.055], ["Si", 0.8337, 0.9999, 0.055], ["Si", 0.6664, 0.1661, 0.0546], ["Si", 0.8331, 0.5002, 0.0547], ["Si", 0.9998, 0.8336, 0.0546], ["Si", 0.9997, 0.3339, 0.0539], ["C", 0.1667, 0.5, 0.0684], ["C", 0.3333, 0.8333, 0.0684], ["C", 0.1667, 1.0, 0.0684], ["C", 0.3333, 0.3333, 0.0684], ["C", 0.5, 0.6667, 0.0684], ["C", 0.5, 0.1667, 0.0684], ["C", 0.6667, 0.5, 0.0684], ["C", 0.8333, 0.8333, 0.0684], ["C", 0.6667, 1.0, 0.0684], ["C", 0.8333, 0.3333, 0.0684], ["C", 0.0, 0.6667, 0.0684], ["C", 0.0, 0.1667, 0.0684], ["Si", 0.1667, 0.5, 0.1097], ["Si", 0.3333, 0.8333, 0.1097], ["Si", 0.1667, 1.0, 0.1097], ["Si", 0.3333, 0.3333, 0.1097], ["Si", 0.5, 0.6667, 0.1097], ["Si", 0.5, 0.1667, 0.1097], ["Si", 0.6667, 0.5, 0.1097], ["Si", 0.8333, 0.8333, 0.1097], ["Si", 0.6667, 1.0, 0.1097], ["Si", 0.8333, 0.3333, 0.1097], ["Si", 0.0, 0.6667, 0.1097], ["Si", 0.0, 0.1667, 0.1097], ["C", 0.1667, 0.6667, 0.1234], ["C", 0.3333, 0.0, 0.1234], ["C", 0.1667, 0.1667, 0.1234], ["C", 0.3333, 0.5, 0.1234], ["C", 0.5, 0.8333, 0.1234], ["C", 0.5, 0.3333, 0.1234], ["C", 0.6667, 0.6667, 0.1234], ["C", 0.8333, 0.0, 0.1234], ["C", 0.6667, 0.1667, 0.1234], ["C", 0.8333, 0.5, 0.1234], ["C", 0.0, 0.8333, 0.1234], ["C", 0.0, 0.3333, 0.1234], ["Si", 0.1667, 0.6667, 0.1645], ["Si", 0.3333, 0.0, 0.1645], ["Si", 0.1667, 0.1667, 0.1645], ["Si", 0.3333, 0.5, 0.1645], ["Si", 0.5, 0.8333, 0.1645], ["Si", 0.5, 0.3333, 0.1645], ["Si", 0.6667, 0.6667, 0.1645], ["Si", 0.8333, 0.0, 0.1645], ["Si", 0.6667, 0.1667, 0.1645], ["Si", 0.8333, 0.5, 0.1645], ["Si", 0.0, 0.8333, 0.1645], ["Si", 0.0, 0.3333, 0.1645], ["C", 1.0, 0.5, 0.1781], ["C", 0.1667, 0.8333, 0.1781], ["C", 0.0, 0.0, 0.1781], ["C", 0.1667, 0.3333, 0.1781], ["C", 0.3333, 0.6667, 0.1781], ["C", 0.3333, 0.1667, 0.1781], ["C", 0.5, 0.5, 0.1781], ["C", 0.6667, 0.8333, 0.1781], ["C", 0.5, 1.0, 0.1781], ["C", 0.6667, 0.3333, 0.1781], ["C", 0.8333, 0.6667, 0.1781], ["C", 0.8333, 0.1667, 0.1781], ["Si", 1.0, 0.5, 0.2193], ["Si", 0.1667, 0.8333, 0.2193], ["Si", 0.0, 0.0, 0.2193], ["Si", 0.1667, 0.3333, 0.2193], ["Si", 0.3333, 0.6667, 0.2193], ["Si", 0.3333, 0.1667, 0.2193], ["Si", 0.5, 0.5, 0.2193], ["Si", 0.6667, 0.8333, 0.2193], ["Si", 0.5, 1.0, 0.2193], ["Si", 0.6667, 0.3333, 0.2193], ["Si", 0.8333, 0.6667, 0.2193], ["Si", 0.8333, 0.1667, 0.2193], ["C", 0.1667, 0.6667, 0.233], ["C", 0.3333, 0.0, 0.233], ["C", 0.1667, 0.1667, 0.233], ["C", 0.3333, 0.5, 0.233], ["C", 0.5, 0.8333, 0.233], ["C", 0.5, 0.3333, 0.233], ["C", 0.6667, 0.6667, 0.233], ["C", 0.8333, 0.0, 0.233], ["C", 0.6667, 0.1667, 0.233], ["C", 0.8333, 0.5, 0.233], ["C", 0.0, 0.8333, 0.233], ["C", 0.0, 0.3333, 0.233], ["H", 0.1667, 0.6667, 0.2563], ["H", 0.3333, 0.0, 0.2563], ["H", 0.1667, 0.1667, 0.2563], ["H", 0.3333, 0.5, 0.2563], ["H", 0.5, 0.8333, 0.2563], ["H", 0.5, 0.3333, 0.2563], ["H", 0.6667, 0.6667, 0.2563], ["H", 0.8333, 0.0, 0.2563], ["H", 0.6667, 0.1667, 0.2563], ["H", 0.8333, 0.5, 0.2563], ["H", 0.0, 0.8333, 0.2563], ["H", 0.0, 0.3333, 0.2563], ["N", 0.1565, 0.8591, 0.6348], ["O", 0.7083, 0.4509, 0.6858], ["O", 0.1738, 0.1729, 0.9159], ["O", 0.7189, 0.3425, 0.7638], ["O", 0.8251, 0.1343, 0.9645], ["O", 0.0783, 0.9326, 0.8796], ["Si", 0.1575, 0.0145, 0.6494], ["O", 0.0195, 0.0284, 0.9645], ["N", 0.8627, 0.0601, 0.9059], ["N", 0.1791, 0.8312, 0.9633], ["Si", 0.9554, 0.8085, 0.8561], ["O", 0.7855, 0.2346, 0.8134], ["Si", 0.8295, 0.6368, 0.9065], ["O", 0.0382, 0.7656, 0.8316], ["O", 0.1384, 0.8156, 0.7628], ["Si", 0.582, 0.3742, 0.7097], ["Si", 0.6483, 0.8475, 0.6977], ["O", 0.6517, 0.8144, 0.6311], ["Si", 0.2136, 0.8461, 0.8283], ["Si", 0.2592, 0.7666, 0.7702], ["Si", 0.0896, 0.6839, 0.9411], ["O", 0.0192, 0.2236, 0.6827], ["O", 0.8562, 0.636, 0.7693], ["O", 0.5036, 0.527, 0.6333], ["O", 0.6405, 0.0388, 0.9221], ["O", 0.0279, 0.5631, 0.6283], ["O", 0.1133, 0.3328, 0.6326], ["N", 0.9107, 0.3853, 0.6684], ["O", 0.9563, 0.8176, 0.7247], ["Si", 0.7951, 0.2596, 0.7789], ["O", 0.4227, 0.7166, 0.8402], ["N", 0.9807, 0.524, 0.9598], ["O", 0.2861, 0.3204, 0.6998], ["O", 0.3087, 0.9731, 0.9155], ["O", 0.1839, 0.3153, 0.9646], ["O", 0.6038, 0.4554, 0.7939], ["Si", 0.667, 0.6834, 0.949], ["Si", 0.0701, 0.4634, 0.7482], ["Si", 0.5801, 0.8192, 0.8239], ["O", 0.6363, 0.1864, 0.6715], ["N", 0.3083, 0.1394, 0.9629], ["O", 0.8183, 0.8982, 0.6919], ["Si", 0.3475, 0.6655, 0.932], ["N", 0.4107, 0.9267, 0.7602], ["Si", 0.2956, 0.6087, 0.8183], ["O", 0.122, 0.3558, 0.7353], ["O", 0.6445, 0.7101, 0.8256], ["O", 0.7578, 0.473, 0.9173], ["Si", 0.9766, 0.7923, 0.7583], ["Si", 0.9672, 0.2724, 0.6536], ["O", 0.9669, 0.3754, 0.7747], ["Si", 0.7031, 0.4851, 0.7666], ["Si", 0.0287, 0.5217, 0.6901], ["Si", 0.7579, 0.0042, 0.9395], ["O", 0.1807, 0.448, 0.8317], ["N", 0.1005, 0.1931, 0.7941], ["Si", 0.8221, 0.4033, 0.9404], ["N", 0.2576, 0.0224, 0.8121], ["Ga", 0.5121, 0.5344, 0.8106], ["O", 0.5441, 0.6883, 0.6817], ["N", 0.4547, 0.2117, 0.706], ["Si", 0.1551, 0.3518, 0.701], ["Si", 0.6642, 0.1427, 0.8378], ["O", 0.8399, 0.662, 0.8715], ["Si", 0.6461, 0.0645, 0.6531], ["Si", 0.1696, 0.1664, 0.9502], ["Si", 0.7716, 0.156, 0.9007], ["Si", 0.1846, 0.2993, 0.8246], ["Si", 0.0858, 0.1095, 0.7617], ["N", 0.6864, 0.8465, 0.9608], ["O", 0.2152, 0.6176, 0.7538], ["O", 0.905, 0.9071, 0.8391], ["O", 0.5142, 0.0004, 0.63], ["O", 0.8029, 0.6705, 0.9656], ["O", 0.6358, 0.9779, 0.8379], ["O", 0.3691, 0.5564, 0.7935], ["N", 0.8148, 0.149, 0.6348], ["O", 0.467, 0.003, 0.9648], ["O", 0.6932, 0.3254, 0.9643], ["Ga", 0.3212, 0.0399, 0.7695], ["O", 0.097, 0.1832, 0.8505], ["O", 0.2056, 0.6629, 0.92], ["O", 0.624, 0.487, 0.736], ["N", 0.352, 0.1594, 0.8703], ["O", 0.9869, 0.0769, 0.7322], ["O", 0.1756, 0.5063, 0.6886], ["O", 0.6142, 0.9494, 0.6778], ["O", 0.9793, 0.4988, 0.7241], ["O", 0.359, 0.3232, 0.8245], ["O", 0.8638, 0.676, 0.6326], ["O", 0.3319, 0.6588, 0.9663], ["Si", 0.9749, 0.9594, 0.7071], ["O", 0.5255, 0.5403, 0.9636], ["Si", 0.3212, 0.9936, 0.9502], ["O", 0.3039, 0.1491, 0.634], ["Si", 0.0177, 0.6931, 0.6448], ["N", 0.1394, 0.0315, 0.6869], ["O", 0.6063, 0.8614, 0.7311], ["O", 0.3686, 0.6749, 0.6332], ["O", 0.8594, 0.3081, 0.9187], ["O", 0.5811, 0.8513, 0.7886], ["Si", 0.284, 0.1682, 0.7095], ["Ga", 0.0365, 0.099, 0.8881], ["Ga", 0.0567, 0.0221, 0.8162], ["O", 0.0168, 0.0091, 0.6326], ["O", 0.5349, 0.1743, 0.8273], ["O", 0.7185, 0.1051, 0.7616], ["O", 0.2777, 0.8762, 0.8611], ["N", 0.2407, 0.1258, 0.7465], ["N", 0.2409, 0.7294, 0.8066], ["Si", 0.5125, 0.6744, 0.6468], ["O", 0.0364, 0.6701, 0.6791], ["O", 0.7277, 0.701, 0.9163], ["Si", 0.5806, 0.9392, 0.76], ["O", 0.4769, 0.6742, 0.9162], ["Si", 0.2652, 0.9955, 0.883], ["Si", 0.385, 0.1766, 0.8358], ["Si", 0.7392, 0.3519, 0.6631], ["O", 0.9959, 0.7153, 0.9177], ["O", 0.9895, 0.9329, 0.7763], ["O", 0.6924, 0.3679, 0.6306], ["O", 0.7274, 0.1982, 0.8701]]}, "structure_after_r2scan": {"lattice_angstrom": [[9.228, 5.328, 0.0], [-9.228, 5.328, 0.0], [0.0, 0.0, 45.924]], "sites_fractional": [["Si", 0.0046, 0.5098, 0.5943], ["Si", 0.1701, 0.8408, 0.5968], ["Si", 0.0012, 0.0005, 0.597], ["Si", 0.1567, 0.3329, 0.5976], ["Si", 0.3385, 0.6687, 0.5973], ["Si", 0.3301, 0.166, 0.5984], ["Si", 0.4993, 0.5007, 0.5975], ["Si", 0.6663, 0.8306, 0.5958], ["Si", 0.5018, 0.9991, 0.5955], ["Si", 0.672, 0.3385, 0.5961], ["Si", 0.8379, 0.6685, 0.5969], ["Si", 0.8281, 0.1624, 0.5968], ["C", 0.1753, 0.6747, 0.5828], ["C", 0.3362, 0.004, 0.5835], ["C", 0.166, 0.17, 0.5838], ["C", 0.3298, 0.4973, 0.5841], ["C", 0.5016, 0.8332, 0.5821], ["C", 0.4993, 0.3333, 0.5852], ["C", 0.6685, 0.6649, 0.5833], ["C", 0.8337, 0.9987, 0.5836], ["C", 0.6663, 0.1681, 0.5828], ["C", 0.8352, 0.5035, 0.5818], ["C", 0.0012, 0.8354, 0.5825], ["C", 0.9943, 0.3345, 0.5831], ["Si", 0.1693, 0.6689, 0.5418], ["Si", 0.3334, 0.0004, 0.5421], ["Si", 0.1668, 0.1675, 0.5424], ["Si", 0.3322, 0.4991, 0.5425], ["Si", 0.4998, 0.8328, 0.5416], ["Si", 0.4991, 0.333, 0.5426], ["Si", 0.6674, 0.6661, 0.5421], ["Si", 0.8335, 0.9994, 0.5421], ["Si", 0.6669, 0.1671, 0.5418], ["Si", 0.8335, 0.5007, 0.5414], ["Si", 0.9998, 0.8335, 0.5418], ["Si", 0.9985, 0.3332, 0.5419], ["C", 0.1667, 0.5, 0.5283], ["C", 0.3333, 0.8333, 0.5283], ["C", 0.1667, 1.0, 0.5283], ["C", 0.3333, 0.3333, 0.5283], ["C", 0.5, 0.6667, 0.5283], ["C", 0.5, 0.1667, 0.5283], ["C", 0.6667, 0.5, 0.5283], ["C", 0.8333, 0.8333, 0.5283], ["C", 0.6667, 1.0, 0.5283], ["C", 0.8333, 0.3333, 0.5283], ["C", 0.0, 0.6667, 0.5283], ["C", 0.0, 0.1667, 0.5283], ["Si", 0.1667, 0.5, 0.4871], ["Si", 0.3333, 0.8333, 0.4871], ["Si", 0.1667, 1.0, 0.4871], ["Si", 0.3333, 0.3333, 0.4871], ["Si", 0.5, 0.6667, 0.4871], ["Si", 0.5, 0.1667, 0.4871], ["Si", 0.6667, 0.5, 0.4871], ["Si", 0.8333, 0.8333, 0.4871], ["Si", 0.6667, 1.0, 0.4871], ["Si", 0.8333, 0.3333, 0.4871], ["Si", 0.0, 0.6667, 0.4871], ["Si", 0.0, 0.1667, 0.4871], ["C", 0.1667, 0.6667, 0.4733], ["C", 0.3333, 0.0, 0.4733], ["C", 0.1667, 0.1667, 0.4733], ["C", 0.3333, 0.5, 0.4733], ["C", 0.5, 0.8333, 0.4733], ["C", 0.5, 0.3333, 0.4733], ["C", 0.6667, 0.6667, 0.4733], ["C", 0.8333, 0.0, 0.4733], ["C", 0.6667, 0.1667, 0.4733], ["C", 0.8333, 0.5, 0.4733], ["C", 0.0, 0.8333, 0.4733], ["C", 0.0, 0.3333, 0.4733], ["Si", 0.1667, 0.6667, 0.4322], ["Si", 0.3333, 0.0, 0.4322], ["Si", 0.1667, 0.1667, 0.4322], ["Si", 0.3333, 0.5, 0.4322], ["Si", 0.5, 0.8333, 0.4322], ["Si", 0.5, 0.3333, 0.4322], ["Si", 0.6667, 0.6667, 0.4322], ["Si", 0.8333, 0.0, 0.4322], ["Si", 0.6667, 0.1667, 0.4322], ["Si", 0.8333, 0.5, 0.4322], ["Si", 0.0, 0.8333, 0.4322], ["Si", 0.0, 0.3333, 0.4322], ["C", 1.0, 0.5, 0.4187], ["C", 0.1667, 0.8333, 0.4187], ["C", 0.0, 0.0, 0.4187], ["C", 0.1667, 0.3333, 0.4187], ["C", 0.3333, 0.6667, 0.4187], ["C", 0.3333, 0.1667, 0.4187], ["C", 0.5, 0.5, 0.4187], ["C", 0.6667, 0.8333, 0.4187], ["C", 0.5, 1.0, 0.4187], ["C", 0.6667, 0.3333, 0.4187], ["C", 0.8333, 0.6667, 0.4187], ["C", 0.8333, 0.1667, 0.4187], ["Si", 1.0, 0.5, 0.3774], ["Si", 0.1667, 0.8333, 0.3774], ["Si", 0.0, 0.0, 0.3774], ["Si", 0.1667, 0.3333, 0.3774], ["Si", 0.3333, 0.6667, 0.3774], ["Si", 0.3333, 0.1667, 0.3774], ["Si", 0.5, 0.5, 0.3774], ["Si", 0.6667, 0.8333, 0.3774], ["Si", 0.5, 1.0, 0.3774], ["Si", 0.6667, 0.3333, 0.3774], ["Si", 0.8333, 0.6667, 0.3774], ["Si", 0.8333, 0.1667, 0.3774], ["C", 0.1667, 0.6667, 0.3637], ["C", 0.3333, 0.0, 0.3637], ["C", 0.1667, 0.1667, 0.3637], ["C", 0.3333, 0.5, 0.3637], ["C", 0.5, 0.8333, 0.3637], ["C", 0.5, 0.3333, 0.3637], ["C", 0.6667, 0.6667, 0.3637], ["C", 0.8333, 0.0, 0.3637], ["C", 0.6667, 0.1667, 0.3637], ["C", 0.8333, 0.5, 0.3637], ["C", 0.0, 0.8333, 0.3637], ["C", 0.0, 0.3333, 0.3637], ["H", 0.1667, 0.6667, 0.3404], ["H", 0.3333, 0.0, 0.3404], ["H", 0.1667, 0.1667, 0.3404], ["H", 0.3333, 0.5, 0.3404], ["H", 0.5, 0.8333, 0.3404], ["H", 0.5, 0.3333, 0.3404], ["H", 0.6667, 0.6667, 0.3404], ["H", 0.8333, 0.0, 0.3404], ["H", 0.6667, 0.1667, 0.3404], ["H", 0.8333, 0.5, 0.3404], ["H", 0.0, 0.8333, 0.3404], ["H", 0.0, 0.3333, 0.3404], ["Si", 0.9952, 0.5005, 0.9979], ["Si", 0.1648, 0.8285, 0.0008], ["Si", 0.002, 0.0011, 0.0004], ["Si", 0.1686, 0.3297, 0.9997], ["Si", 0.3332, 0.664, 0.0007], ["Si", 0.3306, 0.1616, 0.0004], ["Si", 0.5038, 0.5038, 0.9994], ["Si", 0.6699, 0.8371, 0.9996], ["Si", 0.4939, 0.9989, 0.0003], ["Si", 0.67, 0.3295, 0.9998], ["Si", 0.8286, 0.6656, 0.0014], ["Si", 0.8305, 0.1581, 0.9996], ["C", 0.1643, 0.6615, 0.0135], ["C", 0.3299, 0.9969, 0.0151], ["C", 0.1673, 0.1658, 0.0149], ["C", 0.3339, 0.4978, 0.0132], ["C", 0.5, 0.8337, 0.0128], ["C", 0.5013, 0.3326, 0.0116], ["C", 0.6649, 0.6688, 0.0148], ["C", 0.8351, 0.9981, 0.0145], ["C", 0.6653, 0.1621, 0.0136], ["C", 0.8315, 0.499, 0.0139], ["C", 0.9988, 0.8318, 0.0134], ["C", 0.9985, 0.332, 0.011], ["Si", 0.1656, 0.6651, 0.0546], ["Si", 0.3325, 0.9994, 0.0553], ["Si", 0.1667, 0.1664, 0.0552], ["Si", 0.3335, 0.4993, 0.0546], ["Si", 0.5003, 0.8336, 0.0545], ["Si", 0.5003, 0.3334, 0.0541], ["Si", 0.6661, 0.6674, 0.0552], ["Si", 0.8335, 0.9993, 0.055], ["Si", 0.6663, 0.1655, 0.0546], ["Si", 0.8331, 0.4997, 0.0547], ["Si", 0.9998, 0.8334, 0.0547], ["Si", 0.9996, 0.3333, 0.0538], ["C", 0.1667, 0.5, 0.0684], ["C", 0.3333, 0.8333, 0.0684], ["C", 0.1667, 1.0, 0.0684], ["C", 0.3333, 0.3333, 0.0684], ["C", 0.5, 0.6667, 0.0684], ["C", 0.5, 0.1667, 0.0684], ["C", 0.6667, 0.5, 0.0684], ["C", 0.8333, 0.8333, 0.0684], ["C", 0.6667, 1.0, 0.0684], ["C", 0.8333, 0.3333, 0.0684], ["C", 0.0, 0.6667, 0.0684], ["C", 0.0, 0.1667, 0.0684], ["Si", 0.1667, 0.5, 0.1097], ["Si", 0.3333, 0.8333, 0.1097], ["Si", 0.1667, 1.0, 0.1097], ["Si", 0.3333, 0.3333, 0.1097], ["Si", 0.5, 0.6667, 0.1097], ["Si", 0.5, 0.1667, 0.1097], ["Si", 0.6667, 0.5, 0.1097], ["Si", 0.8333, 0.8333, 0.1097], ["Si", 0.6667, 1.0, 0.1097], ["Si", 0.8333, 0.3333, 0.1097], ["Si", 0.0, 0.6667, 0.1097], ["Si", 0.0, 0.1667, 0.1097], ["C", 0.1667, 0.6667, 0.1234], ["C", 0.3333, 0.0, 0.1234], ["C", 0.1667, 0.1667, 0.1234], ["C", 0.3333, 0.5, 0.1234], ["C", 0.5, 0.8333, 0.1234], ["C", 0.5, 0.3333, 0.1234], ["C", 0.6667, 0.6667, 0.1234], ["C", 0.8333, 0.0, 0.1234], ["C", 0.6667, 0.1667, 0.1234], ["C", 0.8333, 0.5, 0.1234], ["C", 0.0, 0.8333, 0.1234], ["C", 0.0, 0.3333, 0.1234], ["Si", 0.1667, 0.6667, 0.1645], ["Si", 0.3333, 0.0, 0.1645], ["Si", 0.1667, 0.1667, 0.1645], ["Si", 0.3333, 0.5, 0.1645], ["Si", 0.5, 0.8333, 0.1645], ["Si", 0.5, 0.3333, 0.1645], ["Si", 0.6667, 0.6667, 0.1645], ["Si", 0.8333, 0.0, 0.1645], ["Si", 0.6667, 0.1667, 0.1645], ["Si", 0.8333, 0.5, 0.1645], ["Si", 0.0, 0.8333, 0.1645], ["Si", 0.0, 0.3333, 0.1645], ["C", 1.0, 0.5, 0.1781], ["C", 0.1667, 0.8333, 0.1781], ["C", 0.0, 0.0, 0.1781], ["C", 0.1667, 0.3333, 0.1781], ["C", 0.3333, 0.6667, 0.1781], ["C", 0.3333, 0.1667, 0.1781], ["C", 0.5, 0.5, 0.1781], ["C", 0.6667, 0.8333, 0.1781], ["C", 0.5, 1.0, 0.1781], ["C", 0.6667, 0.3333, 0.1781], ["C", 0.8333, 0.6667, 0.1781], ["C", 0.8333, 0.1667, 0.1781], ["Si", 1.0, 0.5, 0.2193], ["Si", 0.1667, 0.8333, 0.2193], ["Si", 0.0, 0.0, 0.2193], ["Si", 0.1667, 0.3333, 0.2193], ["Si", 0.3333, 0.6667, 0.2193], ["Si", 0.3333, 0.1667, 0.2193], ["Si", 0.5, 0.5, 0.2193], ["Si", 0.6667, 0.8333, 0.2193], ["Si", 0.5, 1.0, 0.2193], ["Si", 0.6667, 0.3333, 0.2193], ["Si", 0.8333, 0.6667, 0.2193], ["Si", 0.8333, 0.1667, 0.2193], ["C", 0.1667, 0.6667, 0.233], ["C", 0.3333, 0.0, 0.233], ["C", 0.1667, 0.1667, 0.233], ["C", 0.3333, 0.5, 0.233], ["C", 0.5, 0.8333, 0.233], ["C", 0.5, 0.3333, 0.233], ["C", 0.6667, 0.6667, 0.233], ["C", 0.8333, 0.0, 0.233], ["C", 0.6667, 0.1667, 0.233], ["C", 0.8333, 0.5, 0.233], ["C", 0.0, 0.8333, 0.233], ["C", 0.0, 0.3333, 0.233], ["H", 0.1667, 0.6667, 0.2563], ["H", 0.3333, 0.0, 0.2563], ["H", 0.1667, 0.1667, 0.2563], ["H", 0.3333, 0.5, 0.2563], ["H", 0.5, 0.8333, 0.2563], ["H", 0.5, 0.3333, 0.2563], ["H", 0.6667, 0.6667, 0.2563], ["H", 0.8333, 0.0, 0.2563], ["H", 0.6667, 0.1667, 0.2563], ["H", 0.8333, 0.5, 0.2563], ["H", 0.0, 0.8333, 0.2563], ["H", 0.0, 0.3333, 0.2563], ["N", 0.1555, 0.8513, 0.6351], ["O", 0.7062, 0.4389, 0.6866], ["O", 0.1724, 0.1651, 0.9158], ["O", 0.7199, 0.3234, 0.7642], ["O", 0.8205, 0.1271, 0.9648], ["O", 0.0764, 0.9173, 0.8793], ["Si", 0.1574, 0.0064, 0.6493], ["O", 0.0181, 0.0255, 0.9647], ["N", 0.8634, 0.0521, 0.9066], ["N", 0.1776, 0.8261, 0.9635], ["Si", 0.953, 0.7916, 0.856], ["O", 0.7866, 0.2165, 0.8136], ["Si", 0.8242, 0.627, 0.9067], ["O", 0.0362, 0.7448, 0.8325], ["O", 0.1401, 0.7966, 0.7631], ["Si", 0.5806, 0.3589, 0.7105], ["Si", 0.6506, 0.8362, 0.6979], ["O", 0.6492, 0.8094, 0.6313], ["Si", 0.2114, 0.8255, 0.8287], ["Si", 0.2603, 0.7465, 0.7708], ["Si", 0.0866, 0.6784, 0.9413], ["O", 0.0185, 0.2106, 0.6823], ["O", 0.8578, 0.6171, 0.7697], ["O", 0.5022, 0.5219, 0.6333], ["O", 0.6388, 0.0279, 0.9221], ["O", 0.0267, 0.5547, 0.6286], ["O", 0.1134, 0.3258, 0.6326], ["N", 0.9096, 0.3741, 0.669], ["O", 0.9604, 0.7998, 0.7249], ["Si", 0.7968, 0.241, 0.7791], ["O", 0.4214, 0.6985, 0.8404], ["N", 0.9784, 0.5178, 0.9599], ["O", 0.2852, 0.3044, 0.7], ["O", 0.3061, 0.9628, 0.9157], ["O", 0.1842, 0.3111, 0.9644], ["O", 0.6082, 0.4374, 0.7953], ["Si", 0.6718, 0.6781, 0.9501], ["Si", 0.071, 0.446, 0.7483], ["Si", 0.5798, 0.7983, 0.8244], ["O", 0.6341, 0.1772, 0.6716], ["N", 0.3054, 0.1329, 0.963], ["O", 0.8173, 0.8745, 0.6924], ["Si", 0.3373, 0.6481, 0.9308], ["N", 0.4124, 0.9067, 0.7613], ["Si", 0.2951, 0.5884, 0.8187], ["O", 0.1194, 0.3372, 0.7349], ["O", 0.6415, 0.6872, 0.8269], ["O", 0.7536, 0.4641, 0.9179], ["Si", 0.9781, 0.7727, 0.7584], ["Si", 0.9674, 0.2632, 0.6535], ["O", 0.9682, 0.3574, 0.7748], ["Si", 0.7044, 0.466, 0.7675], ["Si", 0.0296, 0.5103, 0.6904], ["Si", 0.7572, 0.9964, 0.9399], ["O", 0.1802, 0.4277, 0.8321], ["N", 0.099, 0.1726, 0.794], ["Si", 0.8202, 0.3954, 0.9405], ["N", 0.2547, 0.0008, 0.8123], ["Ga", 0.5112, 0.5119, 0.8116], ["O", 0.5384, 0.6814, 0.6814], ["N", 0.4546, 0.1956, 0.7072], ["Si", 0.1546, 0.3369, 0.7006], ["Si", 0.6632, 0.1229, 0.8376], ["O", 0.8346, 0.6483, 0.8719], ["Si", 0.6483, 0.0569, 0.6534], ["Si", 0.1688, 0.1617, 0.9501], ["Si", 0.7694, 0.1448, 0.9008], ["Si", 0.1832, 0.2793, 0.8244], ["Si", 0.0844, 0.0887, 0.7618], ["N", 0.6863, 0.8395, 0.961], ["O", 0.2176, 0.5974, 0.7546], ["O", 0.9028, 0.8884, 0.8384], ["O", 0.5151, 0.9915, 0.6307], ["O", 0.8066, 0.6669, 0.9663], ["O", 0.6359, 0.9587, 0.8378], ["O", 0.3702, 0.5362, 0.7942], ["N", 0.8146, 0.143, 0.6347], ["O", 0.466, 0.0008, 0.9651], ["O", 0.6934, 0.3195, 0.9648], ["Ga", 0.3198, 0.0187, 0.7695], ["O", 0.0963, 0.1631, 0.8503], ["O", 0.1981, 0.6543, 0.9199], ["O", 0.6228, 0.4687, 0.7373], ["N", 0.3514, 0.1412, 0.8698], ["O", 0.985, 0.0564, 0.7324], ["O", 0.1754, 0.4924, 0.6886], ["O", 0.6298, 0.9503, 0.6792], ["O", 0.983, 0.4874, 0.7246], ["O", 0.3574, 0.3014, 0.8242], ["O", 0.8647, 0.67, 0.6329], ["O", 0.3351, 0.6573, 0.9654], ["Si", 0.9754, 0.9403, 0.7073], ["O", 0.5282, 0.5364, 0.9639], ["Si", 0.3196, 0.9878, 0.9503], ["O", 0.3033, 0.1424, 0.6342], ["Si", 0.0179, 0.6851, 0.6452], ["N", 0.1389, 0.0175, 0.687], ["O", 0.6083, 0.8439, 0.7316], ["O", 0.3662, 0.6695, 0.6332], ["O", 0.854, 0.2984, 0.9185], ["O", 0.5839, 0.8301, 0.7889], ["Si", 0.284, 0.1525, 0.71], ["Ga", 0.035, 0.0852, 0.8882], ["Ga", 0.0574, 0.0028, 0.8162], ["O", 0.0177, 0.0041, 0.6328], ["O", 0.5327, 0.152, 0.8268], ["O", 0.7201, 0.0856, 0.7624], ["O", 0.2749, 0.8567, 0.8616], ["N", 0.2392, 0.1056, 0.7468], ["N", 0.238, 0.7078, 0.8071], ["Si", 0.5096, 0.6685, 0.6466], ["O", 0.0366, 0.6584, 0.6793], ["O", 0.7237, 0.6922, 0.9168], ["Si", 0.5823, 0.9199, 0.7607], ["O", 0.4557, 0.6452, 0.9132], ["Si", 0.2634, 0.9785, 0.8827], ["Si", 0.3831, 0.155, 0.8354], ["Si", 0.7384, 0.3424, 0.6633], ["O", 0.9897, 0.7085, 0.9184], ["O", 0.9892, 0.9122, 0.7765], ["O", 0.692, 0.361, 0.631], ["O", 0.7247, 0.1816, 0.8698]]}, "definitions": "The barrier for holes is the channel's valence edge less the insulator's, and that for electrons is the insulator's conduction edge less the channel's. By our own rule, the glass's valence edge passes over one filled level for every 20 anions, which in oxides usually puts it 0.2 to 0.7 eV under the highest, and with nitrogen can put it further. Its conduction edge passes over up to as many empty levels that are spread over fewer than ten atoms.", "run_times": ["r²SCAN and HSE06 on the channel's crystal (8 atoms): 8 s on 16 vCPUs (Intel Xeon).", "melt, quench and vibrations of the glass with PET-MAD, 6 runs (119 atoms): 2,761 to 3,071 s each on 4 vCPUs (AMD EPYC).", "r²SCAN relaxation of the glass in the DFT code, 5 runs (119 atoms): 201 to 391 s each on 16 vCPUs (Intel Xeon).", "levels of the glass in the DFT code, once with HSE06 and twice with dielectric-dependent PBE0, 5 runs (119 atoms): 186 to 902 s each on 16 vCPUs (AMD EPYC, Intel Xeon).", "r²SCAN relaxation of the glass in the DFT code, with no result: 1,004 s on 16 vCPUs (Intel Xeon).", "melt and quench of the insulator on the channel with PET-MAD, 10 runs (290 atoms): 776 to 1,703 s each on 16 vCPUs (AMD EPYC, Intel Xeon).", "r²SCAN relaxation of the stack in the DFT code, 10 runs (386 atoms): 188 to 549 s each on 16 vCPUs (Intel Xeon)."]}